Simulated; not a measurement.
{"formula": "Rb8IBr4Cl3", "space_group": "R-3m", "property": "refractive index and optical absorption", "method": {"name": "r²SCAN+rVV10 by independent particles, moved to HSE06's gap, without excitons, local fields, phonons or spin–orbit coupling", "program": "dft", "known_error": "In our tests on 54 crystals with direct gaps over 1.2 eV, it missed the refractive index measured below the gap by 3% on average, while Abbe numbers were about a quarter too high, and absorption near the edge was often only half the measured."}, "notes": ["If p, d or f levels of I form a band edge, spin–orbit coupling mixes them, which can shrink the spread between polarisations.", "The onsets rest on HSE06's gap, which is too narrow in such halides, and leave out excitons, which lower a real edge and so take back part of that error. In our tests on five, that gap lay from 1.5 eV under the measured edge of absorption to 0.3 above it.", "The remaining notes are on the crystal's structure and ground state.", "The gap of a halide in r²SCAN+rVV10 is typically 25 to 35% too narrow, by our tests.", "With spin–orbit coupling a gap in r²SCAN+rVV10 is usually too narrow, so it needn't be nearer the real one than the gap without."], "caution": "Some of these results are doubtful; see the notes after them.", "values": {"refractive_index_at_long_wavelengths": 1.6, "electronic_permittivity": 2.55, "refractive_index_at_589_nm": 1.62, "birefringence_at_long_wavelengths": 0.0, "birefringence_at_589_nm": 0.0, "abbe_number": 39, "onset_of_direct_absorption_at_1_per_μm_eV": 5.42, "onset_above_band_gap_eV": 0.1, "onset_of_direct_absorption_at_10_per_μm_eV": 6.4, "direct_absorption_at_589_nm_per_μm": 0, "efficiency_of_an_ideal_solar_cell_0.5_μm_thick_by_direct_absorption_percent": 0.0}, "structure": {"cell": {"a": 9.623, "c": 23.568}, "sites": [["Rb", "6c", 0, 0, 0.2538], ["Rb", "18h", 0.1599, 0.8401, 0.5842], ["I", "3a", 0, 0, 0], ["Br", "3b", 0, 0, 0.5], ["Br", "9d", 0.5, 0, 0.5], ["Cl", "9e", 0.5, 0, 0]], "relaxed_in": "r²SCAN+rVV10", "starting_structure": "a calculated one from the Alexandria database"}, "ground_state": {"method": "r²SCAN+rVV10", "program": "dft", "energy_above_hull_meV_per_atom": 18, "magnetic_order": "none"}, "notes_on_the_results": {"notes": ["Every transition is moved up by 0.62 eV, which makes the least direct gap 5.32 eV, as in HSE06. That is also its band gap. The calculated cell is nearly 4 copies of a smaller one, whose bands it folds together, so the least direct gap here may be an indirect gap of that smaller cell.", "The transition across r²SCAN+rVV10's least direct gap, at Γ in this cell's folded zone, is allowed: its Kane energy 2|p|²/m is 1.08 eV, as a mean over polarisations (0.00 across c and 3.3 along c). Another strong transition lies only 0.09 eV higher, and isn't counted.", "Some polarisation reaches 1 per μm at 5.35 eV, and at 5.44 eV all of them do, a spread of 0.09 eV. By axis, it is first reached at 5.44 eV across c and 5.35 eV along c.", "Up to 12 eV, the mean ε₂, smoothed by 0.1 eV, has peaks of 3.3 at 8.0 eV and 3.7 at 10.6 eV.", "Spin–orbit coupling, which is left out, narrows the band gap by 0.24 eV, and may move the onsets by as much."]}, "run_times": {"this_property": ["HSE06 single point (16 atoms, 2×2×2 k-mesh): 12 s on 16 vCPUs (Intel Xeon).", "r²SCAN+rVV10 single point with independent-particle optics (16 atoms, 3×3×3 k-mesh, 174 bands, k·p interpolation between the k-points): 81 s on 4 vCPUs (Intel Xeon).", "r²SCAN+rVV10 single point with independent-particle optics (16 atoms, 3×3×3 k-mesh, 1 k-point for the optics, 56 empty bands): 37 s on 4 vCPUs (Intel Xeon).", "Together these used 11 vCPU-minutes."]}}